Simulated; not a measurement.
{"formula": "InAsS3", "space_group": "Pnma", "property": "refractive index and optical absorption", "method": {"name": "r²SCAN+rVV10 by independent particles, moved to HSE06's gap, without excitons, local fields, phonons or spin–orbit coupling", "program": "dft", "known_error": "In our tests on 54 crystals with direct gaps over 1.2 eV, it missed the refractive index measured below the gap by 3% on average, while Abbe numbers were about a quarter too high, and absorption near the edge was often only half the measured."}, "notes": ["Local fields would lower the index and the absorption most for light polarised perpendicular to its chains.", "The onsets share the error of HSE06's gap. In our tests on 150 semiconductors to which it gave 1 to 4 eV, HSE06 missed the measured gap by 0.3 eV on average, and was up to about 1 eV too narrow in ionic ones.", "Coordinates of k are in the reciprocal axes of the conventional cell.", "The remaining notes are on the crystal's structure and ground state.", "The gap in r²SCAN+rVV10 is typically 20 to 30% too narrow, by our tests."], "caution": "Some of these results are doubtful; see the notes after them.", "values": {"refractive_index_at_long_wavelengths": 2.85, "electronic_permittivity": 8.1, "refractive_index_at_589_nm": 3.37, "refractive_index_at_589_nm_by_polarisation": {"along a": 3.23, "along b": 3.54, "along c": 3.34}, "birefringence_at_long_wavelengths": 0.226, "birefringence_at_589_nm": 0.315, "abbe_number": null, "onset_of_direct_absorption_at_1_per_μm_eV": 1.89, "onset_above_band_gap_eV": 0.23, "onset_of_direct_absorption_at_10_per_μm_eV": 2.5, "direct_absorption_at_589_nm_per_μm": 4.8, "efficiency_of_an_ideal_solar_cell_0.5_μm_thick_by_direct_absorption_percent": 22.1}, "structure": {"cell": {"a": 9.501, "b": 3.68, "c": 13.216}, "sites": [["In", "4c", 0.1467, 0.25, 0.0414], ["As", "4c", 0.0479, 0.25, 0.634], ["S", "4c", 0.0011, 0.25, 0.8794], ["S", "4c", 0.1583, 0.25, 0.4807], ["S", "4c", 0.3162, 0.25, 0.2001]], "relaxed_in": "r²SCAN+rVV10", "starting_structure": "a guess, made by putting other elements into another crystal's structure, and relaxing or resizing it with learned potentials"}, "ground_state": {"method": "r²SCAN+rVV10", "program": "dft", "energy_above_hull_meV_per_atom": 43, "magnetic_order": "none"}, "notes_on_the_results": {"notes": ["Every transition is moved up by 0.57 eV, which makes the least direct gap 1.72 eV, as in HSE06. The band gap in HSE06 is 1.66 eV, and without phonons nothing is absorbed between the two.", "The transition across r²SCAN+rVV10's least direct gap, at a point near k = (0.17, 0, 0), is weak: its Kane energy 2|p|²/m is 0.02 eV, as a mean over polarisations (0.00 along a, 0.05 along b and 0.00 along c). The first transition at that point whose mean Kane energy is 1 eV or more lies 0.85 eV higher.", "The polarisations' onsets lie close together: their spread, from where one reaches 1 per μm to where all do, is 0.08 eV.", "Up to 9 eV, the mean ε₂, smoothed, has peaks of 13 at 4.7 eV and 7.2 at 7.8 eV.", "Light of 589 nm lies above the direct gap, so the index there is the real part of a complex one, which we haven't tested and which can change fast with the wavelength. The mean index rises by 0.0766 from 656 to 486 nm, for an Abbe number of 31.0, which doesn't count, since the crystal absorbs at or near those wavelengths.", "Sunlight (AM1.5G) offers 23.7 mA/cm² above the band gap of 1.66 eV, of which a film 500 nm thick on a mirror, with no reflection at its front, absorbs 17.7 by direct transitions. With only the radiative loss of a perfect absorber with that gap, a film's efficiency would be 22.1%.", "The remaining notes are on the crystal's structure and ground state.", "Learned potentials relaxed some other structures of this formula and put them higher, and DFT didn't calculate them, so one may still be lower."]}, "run_times": {"this_property": ["HSE06 single point with band energies (20 atoms, 32 k-points, bands at 7 k-points): 40 s on 32 vCPUs (AMD EPYC).", "r²SCAN+rVV10 single point with independent-particle optics, 2 runs (20 atoms, 48 k-points): 64 s (1 k-point for the optics, 30 empty bands) and 29 min (86 empty bands) on 4 vCPUs (AMD EPYC).", "Together these used 2.3 vCPU-hours."]}}